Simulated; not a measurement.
{"series": "Ions by the loss of NMe3 from MH3(NMe3), in the gas", "what_changes": "the central atom, M", "about": "These values are gathered from the members' own records, and the series may have further members that aren't given here. A pair of members is compared in the methods that have both. The methods disagree on it if two put it in opposite orders, each by more than any stated margin, and it's otherwise too close to tell if one is within that margin. Signs are counted likewise. A percentage is null where the mean size is within the margin. Agreement between methods doesn't show that they're right.", "quantities": [{"quantity": "the threshold at 0 K of dissociative ionisation, in eV", "methods_and_checks": ["A threshold is the least energy that an electron has to bring for the parts at rest, with no barrier or resonance calculated, and a negative one means that the step gives out energy. Single points in PySCF, in a triple-zeta basis with diffuse functions (quadruple zeta for CCSD(T)), on ωB97X-D3(BJ) structures, with a shared spin–orbit shift and, unless the value is vertical, zero-point energy. A member may never have been made. Each ion has the lowest form that any start reached. Other isomers weren't searched for, and may lie lower. The check that follows covers only the members that are marked as within it. On 16 measured thresholds of dissociative ionisation (of halomethanes, three hydrides and three carbonyls), ωB97M-V is off by a mean of 0.25 eV (2.1%), which passes the limit of 3% that was set beforehand, as do its trends."], "members": [{"member": "e⁻ + BH3(NMe3) → BH3⁺ + NMe3 + 2 e⁻", "ωB97M-V": 13.39, "PBE0-D3(BJ)": 13.34, "r²SCAN-D4": 13.28, "B2GP-PLYP-D3(BJ)": 13.33, "CCSD(T)": 13.56}, {"member": "e⁻ + AlH3(NMe3) → AlH3⁺ + NMe3 + 2 e⁻", "ωB97M-V": 11.74, "PBE0-D3(BJ)": 11.59, "r²SCAN-D4": 11.57, "B2GP-PLYP-D3(BJ)": 11.7, "CCSD(T)": 11.87}, {"member": "e⁻ + GaH3(NMe3) → GaH3⁺ (as loosely held pieces) + NMe3 + 2 e⁻", "note": "GaH3⁺ has 1 stretched or broken Ga–H bond (2.17 Å). Without the long bond, its pieces are GaH2 (Hirshfeld charge +0.82) and H (Hirshfeld charge +0.18). So this value isn't comparable with an intact ion's.", "ωB97M-V": 11.3, "PBE0-D3(BJ)": 11.14, "r²SCAN-D4": 11.27, "B2GP-PLYP-D3(BJ)": 11.27, "CCSD(T)": 11.44}, {"member": "e⁻ + InH3(NMe3) → InH3⁺ (as loosely held pieces) + NMe3 + 2 e⁻", "note": "InH3⁺ has 1 stretched or broken In–H bond (2.45 Å). Without the long bond, its pieces are InH2 (Hirshfeld charge +0.85) and H (Hirshfeld charge +0.15). So this value isn't comparable with an intact ion's.", "ωB97M-V": 10.57, "PBE0-D3(BJ)": 10.35, "r²SCAN-D4": 10.43, "B2GP-PLYP-D3(BJ)": 10.47, "CCSD(T)": 10.62}], "agreement": {"margin": 0.05, "all methods": {"on_each_member's_sign": {"agree": 4, "disagree": 0}, "on_each_pair's_order": {"agree": 6, "disagree": 0}}, "PBE0-D3(BJ) against ωB97M-V": {"on_each_member's_sign": {"agree": 4, "disagree": 0}, "on_each_pair's_order": {"agree": 6, "disagree": 0}, "mean_difference": -0.145, "mean_absolute_difference_as_percent_of_the_mean_size": 1.2, "mean_absolute_difference_in_changes_between_members_as_percent_of_their_mean_size": 5.8}, "r²SCAN-D4 against ωB97M-V": {"on_each_member's_sign": {"agree": 4, "disagree": 0}, "on_each_pair's_order": {"agree": 6, "disagree": 0}, "mean_difference": -0.113, "mean_absolute_difference_as_percent_of_the_mean_size": 1.0, "mean_absolute_difference_in_changes_between_members_as_percent_of_their_mean_size": 5.1}, "B2GP-PLYP-D3(BJ) against ωB97M-V": {"on_each_member's_sign": {"agree": 4, "disagree": 0}, "on_each_pair's_order": {"agree": 6, "disagree": 0}, "mean_difference": -0.0575, "mean_absolute_difference_as_percent_of_the_mean_size": 0.5, "mean_absolute_difference_in_changes_between_members_as_percent_of_their_mean_size": 2.6}, "CCSD(T) against ωB97M-V": {"on_each_member's_sign": {"agree": 4, "disagree": 0}, "on_each_pair's_order": {"agree": 6, "disagree": 0}, "mean_difference": 0.122, "mean_absolute_difference_as_percent_of_the_mean_size": 1.0, "mean_absolute_difference_in_changes_between_members_as_percent_of_their_mean_size": 4.2}}}, {"quantity": "the threshold at 0 K of dissociative attachment, with the electron on what remains, in eV", "methods_and_checks": ["A threshold is the least energy that an electron has to bring for the parts at rest, with no barrier or resonance calculated, and a negative one means that the step gives out energy. Single points in PySCF, in a triple-zeta basis with diffuse functions (quadruple zeta for CCSD(T)), on ωB97X-D3(BJ) structures, with a shared spin–orbit shift and, unless the value is vertical, zero-point energy. A member may never have been made. Each ion has the lowest form that any start reached. Other isomers weren't searched for, and may lie lower. Thresholds of attachment aren't checked against measurements."], "members": [{"member": "e⁻ + AlH3(NMe3) → AlH3⁻ + NMe3", "ωB97M-V": 1.11, "PBE0-D3(BJ)": 0.88, "r²SCAN-D4": 0.84, "B2GP-PLYP-D3(BJ)": 1.11, "CCSD(T)": 1.05}, {"member": "e⁻ + GaH3(NMe3) → GaH3⁻ + NMe3", "ωB97M-V": 0.81, "PBE0-D3(BJ)": 0.69, "r²SCAN-D4": 0.66, "B2GP-PLYP-D3(BJ)": 0.92, "CCSD(T)": 0.86}, {"member": "e⁻ + InH3(NMe3) → InH3⁻ + NMe3", "ωB97M-V": 0.41, "PBE0-D3(BJ)": 0.3, "r²SCAN-D4": 0.27, "B2GP-PLYP-D3(BJ)": 0.52, "CCSD(T)": 0.44}], "agreement": {"margin": 0.05, "all methods": {"on_each_member's_sign": {"agree": 3, "disagree": 0}, "on_each_pair's_order": {"agree": 3, "disagree": 0}}, "PBE0-D3(BJ) against ωB97M-V": {"on_each_member's_sign": {"agree": 3, "disagree": 0}, "on_each_pair's_order": {"agree": 3, "disagree": 0}, "mean_difference": -0.153, "mean_absolute_difference_as_percent_of_the_mean_size": 19.7, "mean_absolute_difference_in_changes_between_members_as_percent_of_their_mean_size": 17.1}, "r²SCAN-D4 against ωB97M-V": {"on_each_member's_sign": {"agree": 3, "disagree": 0}, "on_each_pair's_order": {"agree": 3, "disagree": 0}, "mean_difference": -0.187, "mean_absolute_difference_as_percent_of_the_mean_size": 24.0, "mean_absolute_difference_in_changes_between_members_as_percent_of_their_mean_size": 18.6}, "B2GP-PLYP-D3(BJ) against ωB97M-V": {"on_each_member's_sign": {"agree": 3, "disagree": 0}, "on_each_pair's_order": {"agree": 3, "disagree": 0}, "mean_difference": 0.0733, "mean_absolute_difference_as_percent_of_the_mean_size": 9.4, "mean_absolute_difference_in_changes_between_members_as_percent_of_their_mean_size": 15.7}, "CCSD(T) against ωB97M-V": {"on_each_member's_sign": {"agree": 3, "disagree": 0}, "on_each_pair's_order": {"agree": 3, "disagree": 0}, "mean_difference": 0.00667, "mean_absolute_difference_as_percent_of_the_mean_size": 6.0, "mean_absolute_difference_in_changes_between_members_as_percent_of_their_mean_size": 15.7}}}]}